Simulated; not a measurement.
{"formula": "HfNiCuAl", "space_group": "P-3m1", "property": "orbital make-up of the electronic states", "method": {"name": "r²SCAN, with Löwdin's projections of the states", "program": "our DFT code", "known_error": "In our tests on 61 crystals, our DFT code and VASP agreed within 0.05 eV on a centre and 1 point on a share nine times in ten, but another choice of orbitals often changes a share by 10 to 60% of itself, and typically moves a centre by 0.1 eV, or by 0.3 for an early metal's d and 0.7 for a metal's p."}, "notes": ["Our DFT code projects the states on free atoms' orbitals, made orthogonal by Löwdin's method, and our own script averages over energy, so counts and shares are approximate.", "A shell's centre is the mean energy of the middle 80% of its filled states, over all its element's atoms, and its marks are the means around their 10% and 90% points. Its count includes its share of the bonds, so a formally empty shell has one too.", "Energies are from the Fermi level, and states are counted down to −12 eV, or −17 for Hf 5d and Al 3p. A shell may have gaps between its marks, so its centre is a mean and needn't be a level. Weight in a distant band can pull a mark far out, and the centre too.", "Densities of states are of both spins, and are converged to about 5%, except beside narrow peaks and in dips. Those at the Fermi level are averaged over about 0.1 eV, so beside a steep edge they take in its tail.", "The rest of the states lies in shells that aren't named, such as most elements' outer s, or in no orbital, as between the atoms. Most metals' empty p shells aren't projected on, so their neighbours' counts and shares take in part of that weight.", "These states are calculated without spin–orbit coupling, which would split Hf 5d."], "values": {"filled_shells": {"Hf 5d": {"electrons_per_atom": 3.2, "centre_eV": -2.61, "lower_mark_eV": -5.6, "upper_mark_eV": -0.4}, "Ni 3d": {"electrons_per_atom": 8.8, "centre_eV": -2.33, "lower_mark_eV": -3.7, "upper_mark_eV": -1.3}, "Cu 3d": {"electrons_per_atom": 9.6, "centre_eV": -3.81, "lower_mark_eV": -4.7, "upper_mark_eV": -2.7}, "Al 3p": {"electrons_per_atom": 2.6, "centre_eV": -3.16, "lower_mark_eV": -6.4, "upper_mark_eV": -0.5}}, "states_at_the_fermi_level_per_eV_per_atom": 0.44, "mean_states_per_eV_per_atom_in_ranges_from_the_fermi_level": {"−1.5 to 0 eV": 0.59, "−0.3 to 0 eV": 0.43, "0 to 0.3 eV": 0.38, "0 to 1.5 eV": 0.34}, "shares_at_the_fermi_level_percent": {"Hf 5d": 44, "Ni 3d": 20, "Al 3p": 19, "Cu 3d": 7, "the rest": 11}, "states_at_the_fermi_level_per_eV_per_atom_of_its_element": {"Hf 5d": 0.78, "Ni 3d": 0.34, "Cu 3d": 0.12, "Al 3p": 0.33}}, "structure": {"cell": {"a": 4.116, "c": 7.957}, "sites": [["Hf", "2d", "1/3", "2/3", 0.2401], ["Ni", "2d", "1/3", "2/3", 0.9152], ["Cu", "2d", "1/3", "2/3", 0.5866], ["Al", "1a", 0, 0, 0], ["Al", "1b", 0, 0, 0.5]], "relaxed_in": "r²SCAN", "starting_structure": "a calculated one from the Open Quantum Materials Database"}, "ground_state": {"method": "r²SCAN", "program": "our DFT code", "energy_above_hull_meV_per_atom": 7, "magnetic_order": "none"}, "notes_on_the_results": {"notes": ["Within 1.5 eV of the Fermi level the density of states, per eV and atom and averaged over about 0.1 eV, is highest (0.97) at the lower end of that range. Within 1.5 eV of the Fermi level it is lowest (0.24) at +1.30 eV."]}, "run_times": {"this_property": ["Our DFT code, r²SCAN single point with density of states (8 atoms, 500 k-points, 2,916-point k-mesh for the density of states): 19 s on 16 vCPUs (Intel Xeon)."]}}